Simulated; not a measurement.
{"step": "NH2* → NH* + H*", "face": "η₂-CuAl(001)", "about": "Part of a network of reactions for the thermal atomic layer deposition of CuAl on itself. The slab was cut from the crystal at rev-vdW-DF2's lattice (a = 12.064, b = 4.085, c = 6.914 Å), and is 11.3 Å thick, with its lowest 70% of atoms held and Al and Cu outermost. That cell is monoclinic, with β = 124.9°. In rev-vdW-DF2 it had the lowest surface energy of 43 endings of 6 low-index faces that aren't polar, each in its smallest cell, at chemical potentials midway between those of the film's equilibria with its two neighbouring solids. In rev-vdW-DF2's tests of this slab with Cl, CO and an adatom, a finer k-mesh than the energies' moved an energy of adsorption by up to 0.02 eV (1.6%), a wider cell (where the site was the same) by 0.01 eV (1.1%), and more held layers by 0.05 eV (3.6%), where the percentages are of those energies' mean size. The film is taken to be this form of the crystal, though it may grow in another, or be amorphous.", "method": "Plane-wave PAW DFT in our DFT code. rev-vdW-DF2 made the structures and vibrations, from starts that learned potentials proposed, and r²SCAN+rVV10, optB88-vdW and RPBE are single points on those structures. optB88-vdW is close kin to rev-vdW-DF2, so their agreement shows little, and RPBE has no dispersion, so it binds large fragments too weakly. A star marks what is adsorbed. Each fragment is alone in its cell on a clean face, where a film that grows is crowded and rough. Energies are electronic, with no zero-point energy unless they say so. The slab is Al60Cu55, with its lowest 80 atoms held, in a cell of 1.23 nm² by 27.5 Å, with a dipole correction. Its k-mesh is 2×2 shifted for structures and 3×3 shifted for energies, which are extrapolated from a Gaussian smearing of 0.2 eV. Each energy had a search for lower electronic states. rev-vdW-DF2's also tested for a magnet, and the other methods have spin only where it found one. Wavenumbers are with the slab held still, so by the reduced mass the stretch of a bond to one of its atoms is too low, by up to about half where that atom is much the lighter. Reactants and products are each at their lowest found, and apart, from runs that aren't among those timed here. Atoms count as bonded within 1.22 times the sum of their covalent radii plus 0.1 Å, and hollows of different stacking aren't told apart.", "search": "The learned potential PET-MAD began 18 scans and 40 guesses with the bonds half made, and refined the lowest, which it also tried at 24 other places. Another learned potential climbed from 32 copies of the lowest tops. DFT tried 1 of the lowest paths, and a lower one may exist. Moves between sites and conformers are taken to be faster than the step. One calculator jumped between all these structures, which is the likely cause of any warning on its trajectory's energy.", "known_errors": ["Against 15 barriers of small molecules on Ru, Rh, Ir and NiAl, derived from measurements (three are those of functionals that match molecular beams, one of them RPBE), the mean absolute error was 0.41 eV (46% of the mean size) in rev-vdW-DF2, 0.50 (55%) in r²SCAN+rVV10, 0.35 (39%) in optB88-vdW and 0.16 (18%) in RPBE. On average rev-vdW-DF2 put the 7 from the gas 0.56 eV (77%) too low, the 5 splittings on the surface 0.29 eV (31%) too low and the 3 recombinations 0.28 eV (22%) too high. In rev-vdW-DF2, 29 differences between them of over 0.2 eV (0.87 on average) were 58% off, and 86% had the right sign. So rev-vdW-DF2 missed our pass mark (0.2 eV and 25%, with differences under 50% off and 85% right in sign). RPBE met it. Trends between faces are barely tested. No measured case had a halogen, a precursor or a large ligand, or was on Mo or a silicide.", "A random 162 steps were searched again on PET-MAD alone, about three times as hard and from another seed. In rev-vdW-DF2 its top was over 0.1 eV lower (about 14% of a typical barrier) in 24, and that much higher in 11. Only 10 of the lower ones were converged saddles that lead to the products, and those were at most 0.5 eV lower.", "As a test of the program alone, VASP made r²SCAN+rVV10 single points on the same structures for 1099 steps of smaller fragments without spin. Its barriers differed from our DFT code's by a mean 0.004 eV (0.6% of their mean size), and by at most 0.03."], "outcome": "The top is a saddle that was converged on DFT's forces, with a negative curvature along its mode. DFT relaxations from its two sides gave the structures before and after it. Those could stop at 0.05 eV/Å, so either may be a shelf and no true minimum.", "top_above_the_reactants_eV": {"rev-vdW-DF2": 1.53, "r²SCAN+rVV10": 1.65, "optB88-vdW": 1.53, "RPBE": 1.61, "range": "0.12 eV, 8% of their mean size (0.12 eV without RPBE)"}, "reaction_energy_eV": {"rev-vdW-DF2": 0.72, "r²SCAN+rVV10": 0.89, "optB88-vdW": 0.59, "RPBE": 0.77, "range": "0.30 eV, 40% of their mean size (0.30 eV without RPBE)", "signs": "agree"}, "rates": {"about": "By transition-state theory, at kT/h over the highest in free energy of the top and the two sides, with no tunnelling, diffusion or count of equivalent paths. Where two fragments meet, a constant is per site, and is to be multiplied by both coverages. The adsorbate's atoms vibrate harmonically on a rigid slab, with imaginary modes and those under 50 cm⁻¹ raised to that, which understates the entropy of what is loosely bound.", "°C": [200, 300, 400], "forward": {"rev-vdW-DF2_zero_point_change_to_the_top_eV": -0.25, "rev-vdW-DF2_prefactor_over_the_top_at_300_°C_per_s": "9.4e+12", "log10_rate_constant_per_s": {"rev-vdW-DF2": [-0.8, 1.7, 3.4], "r²SCAN+rVV10": [-2.0, 0.7, 2.6], "optB88-vdW": [-0.8, 1.7, 3.4], "RPBE": [-1.7, 1.0, 2.8], "range": [1.2, 1.0, 0.8], "range_without_RPBE": [1.2, 1.0, 0.8]}}, "backward": {"rev-vdW-DF2_zero_point_change_to_the_top_eV": -0.07, "rev-vdW-DF2_prefactor_over_the_top_at_300_°C_per_s": "4.5e+12", "log10_rate_constant_per_s": {"rev-vdW-DF2": [4.7, 6.1, 7.1], "r²SCAN+rVV10": [5.3, 6.6, 7.5], "optB88-vdW": [3.3, 4.9, 6.1], "RPBE": [4.4, 5.8, 6.9], "range": [2.0, 1.7, 1.4], "range_without_RPBE": [2.0, 1.7, 1.4]}}}, "in_rev-vdW-DF2": {"apart": {"NH2*": "N to 2 Al", "H*": "H to 1 Al", "NH*": "N to 2 Al"}, "along_the_path": {"before": {"eV_against_the_top_on_the_structures_mesh": -1.53, "parting_N1–H3_Å": 1.03, "bonded": "N to 2 Al"}, "top": {"eV_against_the_top_on_the_structures_mesh": 0.0, "parting_N1–H3_Å": 1.66, "bonded": "N to 2 Al; H to 1 Cu"}, "after": {"eV_against_the_top_on_the_structures_mesh": -0.59, "parting_N1–H3_Å": 2.89, "bonded": "N to 2 Al; H to 1 Al and 1 Cu"}}, "at_the_top": {"bonds_to_the_slab_Å": {"N1–Al(s)": [1.92, 1.92], "H3–Cu(s)": [1.79]}, "own_bonds_Å": {"N1–H2": 1.03}, "bader_charge_e": -1.49, "bader_charges_e": {"N1": -1.7, "H2": 0.34, "H3": -0.13}, "work_function_eV": {"clean": 4.09, "with_it": 4.03}, "d_band_centre_of_the_bonded_atoms_when_clean_eV": -3.45, "largest_move_of_a_slab_atom_Å": 0.64, "wavenumbers_cm-1": "1140i 231 418 455 473 603 821 867 3349", "structure_Å": "N1 0.00 0.00 1.34; H2 0.22 0.02 2.34; H3 -1.51 -0.59 0.99; Al(s) 0.16 1.56 0.23; Al(s) 0.41 -1.52 0.23; Cu(s) -2.12 -1.92 -0.03"}}, "run_times": ["a search for a fragment's poses with the learned potential PET-MAD (118 atoms): 292 s on 16 vCPUs (Intel Xeon).", "a search for a step's saddles with the learned potential PET-MAD (118 atoms): 1,590 s on 16 vCPUs (Intel Xeon).", "rev-vdW-DF2 search for a saddle and its ends in our DFT code, with the learned potential PET-MAD choosing the steps (118 atoms): 1,059 s on 16 vCPUs (Intel Xeon).", "rev-vdW-DF2 relaxation of a slab in our DFT code (115 atoms): 109 s on 16 vCPUs (Intel Xeon).", "rev-vdW-DF2 single point on a slab in our DFT code, with a search for lower electronic states, 3 runs (115 to 118 atoms): 61 to 839 s each on 16 vCPUs (Intel Xeon).", "r²SCAN+rVV10 single point on a slab in our DFT code, with a search for lower electronic states, 2 runs (115 to 118 atoms): 171 to 186 s each on 16 vCPUs (AMD EPYC).", "optB88-vdW single point on a slab in our DFT code, with a search for lower electronic states, 2 runs (115 to 118 atoms): 51 to 266 s each on 16 vCPUs (AMD EPYC, Intel Xeon).", "RPBE single point on a slab in our DFT code, with a search for lower electronic states, 2 runs (115 to 118 atoms): 43 to 45 s each on 16 vCPUs (AMD EPYC).", "searches for saddles and their ends with a learned potential, and not DFT (118 atoms): 9 s on one shared H100.", "rev-vdW-DF2 force constants of an adsorbate by finite differences in our DFT code (118 atoms): 616 s on 16 vCPUs (Intel Xeon)."]}